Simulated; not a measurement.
{"formula": "Rb3TlS3", "space_group": "C2/m", "property": "relaxed structure and formation energy", "method": {"name": "r²SCAN+rVV10", "program": "dft"}, "notes": ["A learned potential took the relaxation's first steps, and DFT finished it. No distortion of lower symmetry was looked for, except any that an order of spins or orbitals brings, so the crystal may be unstable against one.", "The values with spin–orbit coupling rest on a further run, with no atom moved. All the others leave it out.", "The hull is built from a list of measured and predicted phases of these elements, in the same method. Most of those were relaxed by a learned potential and then loosely by DFT, which in a few left the potential's cell as it was.", "Without spin–orbit coupling, which lowers free atoms of Tl, Pb, Bi and Po, the cohesive energy is too high.", "A label such as Rb1 counts that element's sites, in the structure's order.", "The formation energy is relative to bcc Rb, hcp Tl and orthorhombic S₈.", "Our list of phases has no other structure of this formula, so none was compared.", "The gap in r²SCAN+rVV10 is typically 20 to 30% too narrow, by our tests."], "structure": {"cell": {"a": 9.038, "b": 13.57, "c": 7.864, "beta": 100.51}, "sites": [["Rb", "4g", 0, 0.1748, 0], ["Rb", "4h", 0, 0.2387, 0.5], ["Rb", "4i", 0.3894, 0, 0.147], ["Tl", "4i", 0.1849, 0, 0.6484], ["S", "4i", 0.0994, 0, 0.3145], ["S", "8j", 0.1942, 0.3474, 0.2201]], "relaxed_in": "r²SCAN+rVV10", "before_relaxation": {"source": "a calculated one from the Open Quantum Materials Database", "space_group": "C2/m", "cell": {"a": 9.106, "b": 13.93, "c": 8.013, "beta": 100.75}, "sites": [["Rb", "4g", 0, 0.1774, 0], ["Rb", "4h", 0, 0.2387, 0.5], ["Rb", "4i", 0.3881, 0, 0.1474], ["Tl", "4i", 0.1851, 0, 0.6469], ["S", "4i", 0.0992, 0, 0.3155], ["S", "8j", 0.193, 0.3498, 0.2227]]}}, "values": {"formation_energy_eV_per_atom": -1.065, "energy_above_hull_meV_per_atom": 0, "cohesive_energy_eV_per_atom": 3.08, "band_gap_eV": 2.21, "gap_is_direct": true, "least_direct_gap_eV": 2.21, "density_g_per_cm3": 3.9, "volume_Å3_per_atom": 33.87, "magnetic_order": "none", "formation_energy_with_spin_orbit_eV_per_atom": -1.064, "band_gap_with_spin_orbit_eV": 2.21, "least_direct_gap_with_spin_orbit_eV": 2.21, "dimensions_of_bonding": 3, "is_polar": false, "nearest_neighbours_Å": {"Tl–S": 2.48, "Rb–S": 3.14}, "neighbours": {"Rb1": "6 S (2 at 3.23, 2 at 3.43 and 2 at 3.53 Å) [RbS₆ octahedron, angles 73 to 101°]", "Rb2": "6 S (2 at 3.39, 2 at 3.41 and 2 at 3.73 Å) and 2 Tl at 3.73 Å", "Rb3": "5 S (1 at 3.14, 2 at 3.41 and 2 at 3.52 Å) and 1 Rb at 3.32 Å", "Tl": "4 S (2 at 2.48, 1 at 2.60 and 1 at 2.64 Å) [TlS₄, with angles of 90, 109, 113 and 117°]", "S1": "2 Tl at 2.60 and 2.64 Å (90° apart) and 5 Rb (1 at 3.14, 2 at 3.43 and 2 at 3.73 Å)", "S2": "1 Tl at 2.48 Å and 6 Rb at 3.23 to 3.53 Å"}, "shortest_distances_of_other_pairs_Å": {"Tl–Tl": 3.71}, "lowest_mixture_of_other_formulas": [{"formula": "Rb4Tl2S5", "space_group": "P-1", "share_of_atoms": 0.524, "formation_energy_eV_per_atom": -0.973, "structure_is_by_analogy": true}, {"formula": "Rb9Tl2S7", "space_group": "P2_1", "share_of_atoms": 0.429, "formation_energy_eV_per_atom": -1.12, "structure_is_by_analogy": true}, {"formula": "Rb2S2", "space_group": "P-62m", "share_of_atoms": 0.048, "formation_energy_eV_per_atom": -1.103, "structure_is_from": "the Materials Project"}], "energy_above_that_mixture_meV_per_atom": -23}, "notes_on_the_results": {"notes": ["Through its 4 S, Tl shares an edge with 1 Tl. That count leaves out Rb.", "The relaxed crystal is itself among the listed phases, one built by analogy with a form of Rb₃InS₃.", "No moments survive from a start with parallel spins.", "The band gap is direct, at Γ. The valence bands are as high at a point near k = (0, 0.5, 0), to within 0.01 eV. Here k is in the reciprocal axes of the conventional cell."], "on_the_method": {"known_error": "On compounds with a large volume per atom in our tests, it missed measured formation enthalpies by 0.06 eV per atom and volumes by 1.7% on average. Its competing phases and elements may have used any of our builds. Put on one zero, their energies agreed within 0.13 meV per atom in nine of ten, but about one magnetic run in fifty ended in another state."}}, "run_times": {"relaxation_and_ground_state": ["The learned potential PET-MAD, first guess at the structure, which DFT may not use (14 atoms): 13 s on 4 vCPUs (Intel Xeon).", "r²SCAN+rVV10 single point, 2 runs (14 atoms): 7 s (3×3×3 k-mesh, spin-polarised) and 9 s (96 k-points) on 16 vCPUs (AMD EPYC).", "r²SCAN+rVV10 single point (14 atoms, 18 k-points): 7 s on 4 vCPUs (Intel Xeon).", "r²SCAN+rVV10 relaxation (14 atoms, 3×3×3 k-mesh, 6 steps): 11 s on 16 vCPUs (Intel Xeon).", "r²SCAN+rVV10 single point with band energies, 2 runs (14 atoms, 3×3×3 k-mesh): 6 s (bands at 35 k-points) and 11 s (bands at 69 k-points) on 16 vCPUs (AMD EPYC).", "r²SCAN+rVV10+SOC single point with band energies (14 atoms, 18 k-points, bands at 9 k-points): 6 s on 16 vCPUs (AMD EPYC).", "Together these used 15 vCPU-minutes."]}}